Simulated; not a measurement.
{"formula": "Mn2FeTaO6", "space_group": "R3", "property": "dielectric response", "method": {"name": "r²SCAN+U (U = 1.7 eV on Mn and 2.5 eV on Fe) finite displacements for the vibrations and the Born charges, by forces and Berry phases, and HSE06 perturbation theory for the electronic permittivity, at 0 K, in its magnetic order", "program": "dft", "known_error": "In our tests of this method on magnetic insulators in which HSE06 gave a value, most of them with a U, the electronic permittivity was typically 5% from the measured one (12 crystals, whose mean errors reached 10%), and the static one typically 7% (15, many measured at room temperature, whose mean errors reached 21%)."}, "notes": ["Perturbation theory here doesn't take r²SCAN with spin, so the electronic permittivity is HSE06's, on the same structure.", "The indices and the reflectance, at normal incidence, hold well below the gap and above the vibrations, and the polarisability is by Clausius and Mossotti's relation. A single permittivity is a mean over directions, and the single index and the reflectance follow from the mean electronic permittivity. The principal indices are listed lowest first, and the birefringence is their spread.", "Tensors have x along a and y in the plane of a and b, and a Born tensor is that of the atom at its site's listed position, with a row for each direction of the field. An element's sites are numbered in the structure's order.", "The listed frequencies are harmonic, at Γ and transverse, with each degenerate set given once. Stability away from Γ wasn't calculated.", "The static permittivity is for a cell that keeps its shape, so it leaves out any part from a piezoelectric strain.", "The values leave out spin–orbit coupling.", "The remaining notes are on the crystal's structure and ground state.", "A non-collinear magnetic order, of which none was calculated, may be lower.", "In our tests on oxides, the gap in r²SCAN with a U missed measured ones by 0.5 eV on average, and was about as often too wide as too narrow.", "r²SCAN+U can choose the wrong magnetic order, or give one to a crystal that really has none."], "values": {"static_permittivity": 25.7, "electronic_permittivity": 5.03, "ionic_permittivity": 20.6, "refractive_index": 2.24, "principal_refractive_indices": [2.187, 2.269, 2.269], "birefringence": 0.082, "reflectance_below_the_gap": 0.147, "electronic_polarisability_Å3_per_formula_unit": 15.3, "static_permittivity_tensor": [[25.5, 0, 0], [0, 25.5, 0], [0, 0, 26.0]], "electronic_permittivity_tensor": [[5.15, 0, 0], [0, 5.15, 0], [0, 0, 4.78]], "born_charges_e": [{"site": "Mn1", "mean": 2.43, "tensor": [[2.47, 0.19, 0], [-0.19, 2.47, 0], [0, 0, 2.35]]}, {"site": "Mn2", "mean": 2.34, "tensor": [[2.5, 0.1, 0], [-0.1, 2.5, 0], [0, 0, 2.02]]}, {"site": "Fe", "mean": 4.22, "tensor": [[4.31, -0.47, 0], [0.47, 4.31, 0], [0, 0, 4.03]]}, {"site": "Ta", "mean": 6.84, "tensor": [[6.98, 0.65, 0], [-0.65, 6.98, 0], [0, 0, 6.55]]}, {"site": "O1", "mean": -2.66, "tensor": [[-2.04, 0.39, 0.43], [0.39, -3.44, -1.02], [0.48, -1.16, -2.51]]}, {"site": "O2", "mean": -2.62, "tensor": [[-3.14, 0.3, -0.92], [0.61, -2.23, 0.66], [-0.88, 0.39, -2.48]]}], "infrared_active_frequencies_cm-1": [130, 174, 182, 190, 227, 228, 237, 286, 288, 343, 371, 394, 446, 482, 538, 544, 592, 780], "permittivity_that_each_adds": [0.1, 2.23, 0.26, 1.13, 4.04, 5.97, 0.13, 0.1, 0.85, 4.07, 0.03, 0.04, 0.34, 0.01, 0.34, 0.56, 0.41, 0.01], "other_optical_frequencies_cm-1": [], "highest_polar_longitudinal_frequency_cm-1": 789}, "structure": {"cell": {"a": 5.269, "c": 13.924}, "sites": [["Mn", "3a", 0, 0, 0], ["Mn", "3a", 0, 0, 0.4968], ["Fe", "3a", 0, 0, 0.7204], ["Ta", "3a", 0, 0, 0.2172], ["O", "9b", 0.0519, 0.3412, 0.2853], ["O", "9b", 0.0541, 0.7025, 0.7867]], "relaxed_in": "r²SCAN+U (U = 1.7 eV on Mn and 2.5 eV on Fe)", "starting_structure": "a calculated one from the Materials Project"}, "ground_state": {"method": "r²SCAN+U", "program": "dft", "energy_above_hull_meV_per_atom": 29, "magnetic_order": "antiferromagnetic"}, "notes_on_the_results": {"notes": ["Of the 20.6 that the ions add to the mean permittivity, 5.97 comes from the vibration at 228 cm⁻¹ (kinetic energy 69% O and 24% Fe), 4.07 from that at 343 cm⁻¹ (83% O and 14% Mn) and 4.04 from that at 227 cm⁻¹ (42% O, 36% Mn and 20% Fe). The lowest vibration that adds 0.1 or more is at 174 cm⁻¹ (53% Mn, 31% O and 16% Ta), and adds 2.23. The polar vibrations' mean frequency, weighted by what each adds and taken over inverse squares, is 238 cm⁻¹.", "The lowest optical vibration's kinetic energy is 79% Mn and 18% Ta, and the highest one's 100% O.", "For comparison, the crystal was relaxed again and calculated wholly in PBEsol, with a U of 3.5 eV on Fe and 3.9 eV on Mn. Its volume there is 0.2% smaller. Its gap on the k-mesh is then 1.75 eV. That gives a mean electronic permittivity of 6.26 and a static one of 28.5, with the lowest vibration at 126 cm⁻¹. That relaxation, and any run in PBEsol with phonons or Berry phases, count in this record's times, but not in its values."]}, "run_times": {"this_property": ["r²SCAN+U finite-difference Γ-point phonons with their ground state (20 atoms, 64 k-points, spin-polarised): 5.4 min on 16 vCPUs (Intel Xeon).", "r²SCAN+U single point with Berry-phase polarisation, 21 runs (20 atoms, 6×6×6 k-mesh, spin-polarised): 20 to 73 s each on 16 vCPUs, summing to 15 min.", "HSE06 single point (20 atoms, 25 k-points, spin-polarised): 21 s on 16 vCPUs (AMD EPYC).", "HSE06 DFPT permittivity and Born charges with their ground state (20 atoms, 25 k-points, further k-points of its own for the field's response, spin-polarised): 2.4 min on 32 vCPUs (AMD EPYC).", "PBEsol+U single point (20 atoms, 49 k-points, spin-polarised): 10 s on 4 vCPUs (AMD EPYC).", "PBEsol+U single point (20 atoms, 196 k-points, spin-polarised): 13 s on 16 vCPUs (AMD EPYC).", "PBEsol+U relaxation (20 atoms, 49 k-points, spin-polarised, 5 steps): 6 s on 16 vCPUs (AMD EPYC).", "PBEsol+U single point with band energies, 3 runs (20 atoms, 196 k-points, spin-polarised): from 11 s (bands at 15 k-points) to 21 s (bands at 48 k-points) on 16 vCPUs (AMD EPYC), summing to 44 s.", "PBEsol+U DFPT Γ-point phonons, permittivity and Born charges with their ground state (20 atoms, 64 k-points, further k-points of its own for the field's response, spin-polarised): 70 s on 16 vCPUs (AMD EPYC).", "Together these used 7.5 vCPU-hours."]}}